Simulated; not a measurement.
{"formula": "K2S2", "space_group": "P-62m", "property": "relaxed structure and formation energy", "method": {"name": "r²SCAN+rVV10", "program": "dft", "known_error": "On compounds with a large volume per atom in our tests, it missed measured formation enthalpies by 0.06 eV per atom and volumes by 1.7% on average. Its competing phases and elements may have used one too. Put on one zero, their energies agreed within 0.13 meV per atom in nine of ten, but about one magnetic run in fifty ended in another state."}, "notes": ["A learned potential took the relaxation's first steps, and DFT finished it. No distortion of lower symmetry was looked for, except any that an order of spins or orbitals brings, so the crystal may be unstable against one.", "The hull is built from a list of measured and predicted phases of these elements, in the same method. Most of those were relaxed by a learned potential and then loosely by DFT, which in a few left the potential's cell as it was.", "A label such as K1 counts that element's sites, in the structure's order.", "The formation energy is relative to bcc K and orthorhombic S₈.", "The gap in r²SCAN+rVV10 is typically 20 to 30% too narrow, by our tests."], "values": {"formation_energy_eV_per_atom": -1.119, "energy_above_hull_meV_per_atom": 0, "cohesive_energy_eV_per_atom": 3.12, "band_gap_eV": 1.74, "gap_is_direct": false, "least_direct_gap_eV": 2.11, "density_g_per_cm3": 1.98, "volume_Å3_per_atom": 29.78, "magnetic_order": "none", "dimensions_of_bonding": 3, "is_polar": false, "nearest_neighbours_Å": {"S–S": 2.12, "K–S": 3.12}, "neighbours": {"K1": "6 S (4 at 3.12 and 2 at 3.18 Å)", "K2": "6 S (2 at 3.20 and 4 at 3.27 Å)", "S1": "1 S at 2.12 Å and 6 K (3 at 3.18 and 3 at 3.20 Å)", "S2": "1 S at 2.14 Å and 6 K (3 at 3.12 and 3 at 3.27 Å)"}, "lowest_mixture_of_other_formulas": [{"formula": "K2S3", "space_group": "Cmc2_1", "share_of_atoms": 0.556, "formation_energy_eV_per_atom": -0.972, "structure_is_from": "the Materials Project"}, {"formula": "K5S3", "space_group": "I4/m", "share_of_atoms": 0.444, "formation_energy_eV_per_atom": -1.234, "structure_is_by_analogy": true}], "energy_above_that_mixture_meV_per_atom": -30}, "measured": ["The measured enthalpy of formation is −1.12 eV per atom, at 298 K, from a table of recommended values, taken here to be of the form with space group P-62m (assessed by Wagman et al., NBS Technical Note 270-8, 1981).", "A measured enthalpy of formation is usually for about 298 K, and from the elements in their standard states. It includes zero-point motion and the heat that the compound and its elements take up from 0 K, which a calculated formation energy leaves out.", "Measured: density 1.973 g/cm³.", "Measured: density 1.97 g/cm³.", "Measured: density 1.89 g/cm³ (Na2O2 type, sample heated to 320 C under N2).", "Measured: formation enthalpy -432 kJ/mol (powder, 298.15 K, National Bureau of Standards selected value from evaluated thermochemical measurements).", "Measured: formation enthalpy -432.2 kJ/mol (298 K)."], "structure": {"cell": {"a": 8.45, "c": 5.779}, "sites": [["K", "3f", 0.3074, 0, 0], ["K", "3g", 0.6422, 0, 0.5], ["S", "2e", 0, 0, 0.3164], ["S", "4h", "1/3", "2/3", 0.185]], "relaxed_in": "r²SCAN+rVV10", "before_relaxation": {"source": "a calculated one from the Materials Project", "space_group": "P-62m", "cell": {"a": 8.513, "c": 5.846}, "sites": [["K", "3f", 0.3071, 0, 0], ["K", "3g", 0.6421, 0, 0.5], ["S", "2e", 0, 0, 0.319], ["S", "4h", "1/3", "2/3", 0.1822]]}}, "notes_on_the_results": {"notes": ["Only estimates put some other structures of this formula higher, so one may still be lower. They rest partly on a stored DFT result in the DFT code's r²SCAN, shifted by a fit to the scale of the DFT code's r²SCAN+rVV10, and partly on structures that a learned potential relaxed, and DFT didn't. The nearest are in space groups P6_3/mmc, Immm and Fm-3m, and are estimated to lie about 10, 20 and 585 meV per atom higher.", "The relaxed crystal is itself among the listed phases, one from the Materials Project, and the Materials Project or the COD lists a sample in its space group.", "No moments survive from a start with parallel spins.", "The band gap is indirect, from Γ to A. The least direct gap lies at A."]}, "run_times": {"relaxation_and_ground_state": ["r²SCAN+rVV10 single point, 2 runs (12 atoms): 15 s (175 k-points) and 18 s (36 k-points, spin-polarised) on 4 vCPUs (AMD EPYC).", "r²SCAN+rVV10 relaxation (12 atoms, 36 k-points, 5 steps): 14 s on 4 vCPUs (AMD EPYC).", "r²SCAN+rVV10 single point with band energies (12 atoms, 36 k-points, bands at 45 k-points): 7 s on 16 vCPUs (AMD EPYC).", "r²SCAN+rVV10 single point with band energies, 2 runs (12 atoms, 36 k-points): 7 s (bands at 6 k-points) and 13 s (bands at 12 k-points) on 4 vCPUs (AMD EPYC).", "Together these used 6.3 vCPU-minutes."]}}